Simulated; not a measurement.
{"formula": "Cu2InGaSe4", "space_group": "I-42m", "property": "electronic permittivity and Born charges", "method": {"name": "HSE06 perturbation theory, with the ions held, on the structure from r²SCAN", "program": "dft", "known_error": "In our tests of HSE06 on 19 crystals without moments, the electronic permittivity was typically 2% from the measured one, and at worst 35% too low."}, "notes": ["The structure's stability wasn't tested in HSE06.", "The remaining notes are on the crystal's structure and ground state.", "r²SCAN puts Cu's and Ag's filled d levels too high, so such a compound's gap is typically 0.6 to 1.1 eV too narrow, and can close."], "caution": "Some of these results are doubtful; see the notes after them.", "structure": {"cell": {"a": 5.708, "c": 11.356}, "sites": [["Cu", "4d", 0, 0.5, 0.25], ["In", "2a", 0, 0, 0], ["Ga", "2b", 0, 0, 0.5], ["Se", "8i", 0.2359, 0.2359, 0.3658]], "relaxed_in": "r²SCAN", "starting_structure": "a calculated one from the Alexandria database"}, "values": {"electronic_permittivity": null, "refractive_index": null, "principal_refractive_indices": null, "birefringence": null, "reflectance_below_the_gap": null, "electronic_polarisability_Å3_per_formula_unit": null, "electronic_permittivity_tensor": null, "born_charges_e": null}, "ground_state": {"method": "r²SCAN", "program": "dft", "energy_above_hull_meV_per_atom": 5, "magnetic_order": "none"}, "notes_on_the_results": {"notes": ["The numbers that follow are only as calculated, and are too unsure to count as results. The response to a field didn't converge with the k-points of our usual mesh, and no finer one was run.", "Electronic permittivity ε∞, with the ions held: 7.62 in the plane of a and b and 7.83 along c, with a mean of 7.69. Well below the gap and above the vibrations, the mean gives a refractive index of 2.773, and the birefringence is 0.038, with the higher index for a field along c.", "Born charges in e, as means over directions: Cu +0.96, In +2.93 (principal values +2.51, +3.14 and +3.14), Ga +2.68, Se −1.88 (principal values −2.66, −1.71 and −1.27).", "Where the gap without exact exchange is narrow or closed, as it is here, HSE06's electronic permittivity can be far off."]}, "run_times": {"this_property": ["HSE06 single point (8 atoms, 75 k-points): 27 s on 16 vCPUs (AMD EPYC).", "HSE06 DFPT permittivity and Born charges with their ground state (8 atoms, 75 k-points): 11 min on 32 vCPUs (AMD EPYC).", "Together these used 5.9 vCPU-hours."]}}